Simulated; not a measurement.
{"material": "HfSSe (S–Hf–Se from the bottom) on HfS₂, parallel", "series": ["One layer on HfS₂, parallel, on a common lattice: the upper layer changes", "HfSSe (S–Hf–Se from the bottom) on one layer, parallel, on a common lattice: the lower layer changes"], "method": "Plane-wave PAW DFT in VASP, with static nuclei and a dipole correction, for a free-standing stack. It's relaxed in r²SCAN+rVV10 at 380 eV and 12×12 k-points, and again in each of rev-vdW-DF2, optB86b-vdW and LDA, on that method's own lattice. The layers are strained to one lattice, at which their tensions cancel, so there is no moiré. HSE06-D3(BJ) gives single points on the r²SCAN+rVV10 structures, at 350 eV and 9×9 k-points. Levels are generalised Kohn–Sham ones, on the mesh and the lines of symmetry, or for HSE06 on its mesh and at the main method's edges and valleys. Spin–orbit coupling is left out unless it's named, and starts with spin were tried in r²SCAN+rVV10. Each layer's type of structure is assumed, and it may never have been made in that form. The whole upper layer is shifted along the cell's long diagonal, and at each shift only its mean place in the plane is held. Each stacking keeps its symmetry, which in the hollows is threefold. Barriers and stresses are read from a Fourier series through those energies and slopes. Real bilayers switch by moving their walls, so the barrier gives no coercive field. The FFT grids are set by hand, so that compared runs share them, and VASP warns wherever one is under its accurate size.", "definitions": "In the eclipsed stacking the facing anions lie over each other, and the hollow ones are a third and two thirds of the cell's long diagonal from it. A stacking's letters are its planes' sites from the bottom, with capitals for the anions and a space between layers. Two layers are parallel if the sites run the same way from the first plane of each to its second. The binding energy is against the layers alone on the same lattice, per area of one interface, and a spacing is between the facing planes of atoms. The potential's step is the electrostatic potential in the vacuum above less that below, and so is positive where the dipole points up. An electron's vacuum level is that much higher below than above. The polarisation is the dipole per area, which is ε₀ times the step. The moved electrons are those that cross the middle of a gap as the layers are put together.", "known_errors": ["Against measurements, r²SCAN+rVV10's mean absolute error, as a share of their mean, is 16% for the steps of BN's and four dichalcogenides' parallel stacks of 2 to 6 layers (chiefly Wang et al., arXiv:2108.07659, and Cao et al., arXiv:2407.20303; 14 values, mostly too low; 18% in changes between like cases, with 13 of 16 the right way; mark met); 2.8% for a BN bilayer's steps up to 1.7 GPa (arXiv:2609.30491; 5 values, mostly too high; 13% in changes between like cases, with 10 of 10 the right way; mark met); 6% for the splittings at K between the layers of WSe₂ (2 values; 36% in changes between like cases, with 1 of 1 the right way; mark met); 7% for bilayers' shear modes (10 values, mostly too low; 29% in changes between like cases, with 4 of 4 the right way; mark met); 6% for their breathing modes (7 values, mostly too low; 48% in changes between like cases, with 5 of 5 the right way; mark met); 51% for a shear wall's width in WS₂ (Weston et al., arXiv:1911.12664, who don't define it; 1 value, too high; mark missed); 0.3% for hexagonal layers' lattice constants, against their bulk crystals' (11 values, mostly too high; 2.2% in changes between like cases, with 53 of 53 the right way; mark met); 1.6% for the distances between layers' middles, against their bulk crystals' (13 values, mostly too high; 3.4% in changes between like cases, with 67 of 67 the right way; mark met). The marks are our own, and were set beforehand.", "Barriers and binding energies weren't checked against measurements. In an early sample of these bilayers, the bridge's energy differs from the RPA's by 6% (40 cases, and 30% at worst) in r²SCAN+rVV10, and by 77% (40 cases, mostly above, and 124% at worst) in HSE06-D3(BJ). Neither the RPA nor HSE06-D3(BJ) has its own spacings, on which that energy depends steeply.", "The LDA has no long-range dispersion. Its binding energies in an early sample of bilayers differ from r²SCAN+rVV10's by 34% (144 cases, mostly below, and 50% at worst).", "In an early sample, Quantum ESPRESSO differs from VASP by 7% (47 cases, mostly below, and at worst −9.9 against +1.9 mV) in the step, and 11% (56 cases, mostly below, and 18% at worst) in the bridge's energy. Each such percentage is the sum of the differences' sizes over the sum of the values'. A later case can differ by more than the sample's worst.", "A Janus layer's own step differs between the codes through Quantum ESPRESSO's potentials, which were made for PBE. In one MoSSe layer its step is 11% under VASP's with PseudoDojo's and 5% over with SG15's, while harder potentials move VASP's by under 2%.", "Band edges and gaps weren't checked against measurements. These methods' gaps, HSE06's included, are usually under a free layer's quasiparticle gap."], "layers_from_the_bottom": [{"layer": "HfS₂", "structure": "octahedral (T)", "r²SCAN+rVV10": {"own_lattice_constant_A": 3.627, "strain_percent": 0.8, "size_of_its_own_step_V": 0.0}}, {"layer": "HfSSe (S–Hf–Se from the bottom)", "structure": "octahedral (T)", "r²SCAN+rVV10": {"own_lattice_constant_A": 3.687, "strain_percent": -0.83, "size_of_its_own_step_V": 0.04}}], "symmetry": "The two hollow stackings aren't related by symmetry, so they can differ in energy, and their dipoles needn't be opposite.", "lattice_constant_A": {"r²SCAN+rVV10": 3.656, "rev-vdW-DF2": 3.645, "optB86b-vdW": 3.64, "LDA": 3.591}, "binding_energy_in_the_lower_hollow_meV_per_A2": {"r²SCAN+rVV10": 17.12, "LDA": 12.22}, "stackings": {"first hollow": {"sites": "AbC AbC", "spacing_A": {"r²SCAN+rVV10": 3.027, "rev-vdW-DF2": 2.946, "optB86b-vdW": 2.954, "LDA": 2.799}, "potential's_step_mV": {"r²SCAN+rVV10": -33.1, "rev-vdW-DF2": -0.2, "optB86b-vdW": 6.8, "LDA": -25.5, "HSE06-D3(BJ)": -27.7}, "upward_force_left_on_the_upper_layer_eV_per_A_per_cell": {"HSE06-D3(BJ)": -0.105}, "electrons_moved_up_1e12_per_cm2": {"r²SCAN+rVV10": [-0.18]}, "shear_mode_of_rigid_layers_per_cm": {"r²SCAN+rVV10": 15.5, "rev-vdW-DF2": 16.2, "optB86b-vdW": 16.1, "LDA": 17.2}, "breathing_mode_of_rigid_layers_per_cm": {"r²SCAN+rVV10": 30.4, "rev-vdW-DF2": 31.6, "optB86b-vdW": 31.2, "LDA": 34.3}, "gap_eV": {"r²SCAN+rVV10": 0.947, "rev-vdW-DF2": 0.513, "optB86b-vdW": 0.507, "LDA": 0.295, "HSE06": 1.352}, "valence_and_conduction_edges_against_the_vacuum_above_eV": {"r²SCAN+rVV10": [-6.074, -5.127], "rev-vdW-DF2": [-5.839, -5.326], "optB86b-vdW": [-5.79, -5.283], "LDA": [-5.752, -5.457], "HSE06": [-6.286, -4.934]}, "their_places": {"r²SCAN+rVV10": ["Γ, with 0% and 100% on the layers from the bottom", "M, with 81% and 19% on the layers from the bottom"], "rev-vdW-DF2 with spin–orbit coupling": ["Γ, with 0% and 100% on the layers from the bottom", "M, with 83% and 17% on the layers from the bottom"], "HSE06": ["Γ, with 0% and 100% on the layers from the bottom", "M, with 80% and 20% on the layers from the bottom"]}}, "second hollow": {"sites": "AbC BcA", "energy_over_the_first_hollow_meV_per_cell": {"r²SCAN+rVV10": 19.97, "optB86b-vdW": 25.11, "LDA": 35.91, "HSE06-D3(BJ)": 29.83}, "spacing_A": {"r²SCAN+rVV10": 3.152, "rev-vdW-DF2": 3.093, "optB86b-vdW": 3.099, "LDA": 2.99}, "potential's_step_mV": {"r²SCAN+rVV10": -37.8, "rev-vdW-DF2": -5.4, "optB86b-vdW": 2.3, "LDA": -32.5, "HSE06-D3(BJ)": -31.8}, "upward_force_left_on_the_upper_layer_eV_per_A_per_cell": {"HSE06-D3(BJ)": -0.102}, "electrons_moved_up_1e12_per_cm2": {"r²SCAN+rVV10": [-0.06]}, "shear_mode_of_rigid_layers_per_cm": {"r²SCAN+rVV10": 10.3, "rev-vdW-DF2": 9.5, "optB86b-vdW": 9.6, "LDA": 7.5}, "breathing_mode_of_rigid_layers_per_cm": {"r²SCAN+rVV10": 28.8, "rev-vdW-DF2": 29.3, "optB86b-vdW": 29.1, "LDA": 29.3}, "gap_eV": {"r²SCAN+rVV10": 0.861, "rev-vdW-DF2": 0.426, "optB86b-vdW": 0.423, "LDA": 0.184, "HSE06": 1.255}, "valence_and_conduction_edges_against_the_vacuum_above_eV": {"r²SCAN+rVV10": [-6.068, -5.208], "rev-vdW-DF2": [-5.831, -5.405], "optB86b-vdW": [-5.782, -5.359], "LDA": [-5.74, -5.556], "HSE06": [-6.282, -5.027]}, "their_places": {"r²SCAN+rVV10": ["Γ, with 0% and 100% on the layers from the bottom", "M, with 63% and 37% on the layers from the bottom"], "rev-vdW-DF2 with spin–orbit coupling": ["Γ, with 0% and 100% on the layers from the bottom", "M, with 65% and 35% on the layers from the bottom"], "HSE06": ["Γ, with 0% and 100% on the layers from the bottom", "M, with 61% and 39% on the layers from the bottom"]}}, "bridge": {"sites": "midway between the hollows", "energy_over_the_first_hollow_meV_per_cell": {"r²SCAN+rVV10": 22.77, "LDA": 30.43, "HSE06-D3(BJ)": 34.21}, "spacing_A": {"r²SCAN+rVV10": 3.173, "LDA": 2.979}, "potential's_step_mV": {"r²SCAN+rVV10": -35.1, "LDA": -28.5, "HSE06-D3(BJ)": -29.5}, "upward_force_left_on_the_upper_layer_eV_per_A_per_cell": {"HSE06-D3(BJ)": -0.1}}, "eclipsed": {"sites": "AbC CaB", "energy_over_the_first_hollow_meV_per_cell": {"r²SCAN+rVV10": 73.46, "optB86b-vdW": 74.7, "LDA": 67.81, "HSE06-D3(BJ)": 113.92}, "spacing_A": {"r²SCAN+rVV10": 3.593, "rev-vdW-DF2": 3.489, "optB86b-vdW": 3.493, "LDA": 3.37}, "potential's_step_mV": {"r²SCAN+rVV10": -35.7, "rev-vdW-DF2": -4.1, "optB86b-vdW": 3.2, "LDA": -31.6, "HSE06-D3(BJ)": -29.6}, "upward_force_left_on_the_upper_layer_eV_per_A_per_cell": {"HSE06-D3(BJ)": -0.092}}}, "sliding_between_the_hollows": {"change_in_the_step_from_the_first_to_the_second_mV": {"r²SCAN+rVV10": -4.7, "rev-vdW-DF2": -5.2, "optB86b-vdW": -4.5, "LDA": -7.0, "HSE06-D3(BJ)": -4.1}, "half_the_change_in_polarisation_pC_per_m": {"r²SCAN+rVV10": 0.021, "rev-vdW-DF2": 0.023, "optB86b-vdW": 0.02, "LDA": 0.031, "HSE06-D3(BJ)": 0.018}, "methods_agree_on_that_change's_sign": "yes", "methods_agree_on_the_lower_hollow": "yes", "barrier_from_the_lower_hollow_meV_per_cell": {"r²SCAN+rVV10": 24.48, "LDA": 36.77}, "barrier_from_the_lower_hollow_meV_per_A2": {"r²SCAN+rVV10": 2.115, "LDA": 3.293}, "barrier_from_the_higher_hollow_meV_per_cell": {"r²SCAN+rVV10": 4.51, "LDA": 0.86}, "largest_shear_stress_out_of_the_lower_hollow_MPa": {"r²SCAN+rVV10": 416.0, "optB86b-vdW": 463.0, "LDA": 565.0}}, "r²SCAN+rVV10_along_the_long_diagonal": {"shift_from_the_eclipsed_stacking_A": [0.0, 1.055, 2.111, 2.638, 3.166, 3.694, 4.222, 5.277], "energy_meV_per_cell": [73.46, 46.83, 0.0, 10.77, 22.77, 23.58, 19.97, 50.06], "spacing_A": [3.593, 3.357, 3.027, 3.095, 3.173, 3.182, 3.152, 3.385], "potential's_step_mV": [-35.7, -34.7, -33.1, -33.2, -35.1, -36.9, -37.8, -34.8]}, "r²SCAN+rVV10_structure_in_the_first_hollow": {"cell_A": [[3.1662, -1.828, 0.0], [3.1662, 1.828, 0.0], [0.0, 0.0, 24.0]], "fractional_positions": {"S": "0.0000 0.0000 0.3146; 0.6667 0.6667 0.4334; 0.0000 0.0000 0.5595", "Hf": "0.3333 0.3333 0.3740; 0.3333 0.3333 0.6179", "Se": "0.6667 0.6667 0.6854"}}, "run_times": ["r²SCAN+rVV10 relaxation in VASP, 13 runs (3 to 6 atoms): 47 to 764 s each on 8 vCPUs (AMD EPYC, Intel Xeon).", "r²SCAN+rVV10 relaxation in VASP, 8 runs (3 to 6 atoms): 103 to 552 s each on 16 vCPUs (AMD EPYC, Intel Xeon).", "r²SCAN+rVV10 single point and bands in VASP, 2 runs (6 atoms): 165 to 256 s each on 16 vCPUs (AMD EPYC, Intel Xeon).", "r²SCAN+rVV10 single points in VASP, 2 runs (6 atoms): 609 to 1,088 s each on 8 vCPUs (AMD EPYC).", "rev-vdW-DF2 relaxation in VASP, 18 runs (3 to 6 atoms): 34 to 459 s each on 8 vCPUs (AMD EPYC).", "rev-vdW-DF2 single point and bands in VASP, 2 runs (6 atoms): 186 to 379 s each on 8 vCPUs (AMD EPYC).", "rev-vdW-DF2 single point and bands with spin–orbit coupling in VASP, 2 runs (6 atoms): 450 to 486 s each on 16 vCPUs (AMD EPYC).", "rev-vdW-DF2 single points in VASP, 2 runs (6 atoms): 357 to 388 s each on 8 vCPUs (AMD EPYC).", "optB86b-vdW relaxation in VASP, 18 runs (3 to 6 atoms): 30 to 596 s each on 8 vCPUs (AMD EPYC, Intel Xeon).", "optB86b-vdW single point and bands in VASP, 2 runs (6 atoms): 103 to 153 s each on 8 vCPUs (AMD EPYC, Intel Xeon).", "optB86b-vdW single points in VASP, 2 runs (6 atoms): 267 to 286 s each on 8 vCPUs (Intel Xeon).", "LDA relaxation in VASP, 18 runs (3 to 6 atoms): 18 to 837 s each on 8 vCPUs (AMD EPYC).", "LDA single point and bands in VASP, 2 runs (6 atoms): 156 to 172 s each on 8 vCPUs (AMD EPYC).", "LDA single points in VASP, 2 runs (6 atoms): 217 to 325 s each on 8 vCPUs (AMD EPYC).", "HSE06-D3(BJ) single point in VASP, 4 runs (6 atoms): 524 to 1,500 s each on 32 vCPUs (AMD EPYC, Intel Xeon).", "r²SCAN+rVV10 single points with spin in VASP, 2 runs (6 atoms): 457 to 719 s each on 8 vCPUs (AMD EPYC, Intel Xeon).", "r²SCAN+rVV10 single points of the layers, together and alone, in VASP, 2 runs (6 atoms): 211 to 239 s each on 8 vCPUs (AMD EPYC)."]}